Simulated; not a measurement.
{"formula": "Hf5Fe3", "space_group": "P4/mmm", "property": "magnetic ground state among collinear orders", "method": {"name": "r²SCAN", "program": "dft", "known_error": "On metals of V to Ni other than oxides and halides in our tests, it told rightly whether a magnet has a net moment or is an antiferromagnet in 82 of 96, made strong magnets' net moments 14% too large on average, and gave moments to 13 of 22 that have no magnetic order. Its competing phases and elements may have used any of our builds. Put on one zero, their energies agreed within 0.13 meV per atom in nine of ten, but about one magnetic run in fifty ended in another state."}, "notes": ["The moments are spins alone, and a site's is that within a sphere whose radius is about 0.4 of its atom's shortest bond.", "A label such as Hf1 counts that element's sites, in the structure's order.", "The values with spin–orbit coupling rest on a further run, with no atom moved and the spins started along c. All the others leave it out.", "Moments that are too large can reverse the polarisation's sign, as they do in iron.", "r²SCAN puts the magnetic metals Cr, Fe and Co too low in energy beside many of their compounds, so one that has been made can seem unstable, most of all where that element is among its competing phases.", "In our tests r²SCAN made most magnetic metals' net moments too large, a few by over half. A weak moment can be several times too large, and even a large one may not be real."], "caution": "Some of these results are doubtful; see the notes after them.", "values": {"magnetic_order": "ferromagnetic", "kind_of_order_is_decided_in_this_method": true, "net_moment_μB_per_formula_unit": 3.88, "magnetisation_T": 0.32, "site_moments_μB": {"Hf1": -0.35, "Fe1": 1.67, "Fe2": 1.39}, "spin_polarisation_at_fermi_level_percent": -13, "with_spin_orbit": {"sizes_of_spin_moments_μB": {"Hf": {"from": 0.01, "to": 0.34}, "Fe": {"from": 1.44, "to": 1.68}}, "net_spin_moment_μB_per_formula_unit": 3.99}, "without_it_on_the_same_k_points": {"sizes_of_spin_moments_μB": {"Hf": {"from": 0.01, "to": 0.34}, "Fe": {"from": 1.44, "to": 1.68}}, "net_spin_moment_μB_per_formula_unit": 4.0}, "list_of_orders": [{"order": "parallel spins", "energy_meV_per_magnetic_atom": 0}, {"order": "spins opposed in none of the Fe1–Fe1 pairs at 3.18 Å, all of the Fe2–Fe2 pairs at 3.20 Å and none of the Fe1–Fe2 pairs at 5.77 Å", "energy_meV_per_magnetic_atom": 9.3}, {"order": "spins opposed in none of the Fe1–Fe1 pairs at 3.18 Å, all of the Fe2–Fe2 pairs at 3.20 Å and half of the Fe1–Fe2 pairs at 5.77 Å", "energy_meV_per_magnetic_atom": 44}, {"order": "spins opposed in all of the Fe1–Fe1 pairs at 3.18 Å, none of the Fe2–Fe2 pairs at 3.20 Å and half of the Fe1–Fe2 pairs at 5.77 Å (1.0 μB on Fe)", "energy_meV_per_magnetic_atom": 155}]}, "structure": {"cell": {"a": 3.179, "c": 13.815}, "sites": [["Hf", "1a", 0, 0, 0], ["Hf", "2g", 0, 0, 0.224], ["Hf", "2h", 0.5, 0.5, 0.3878], ["Fe", "1b", 0, 0, 0.5], ["Fe", "2h", 0.5, 0.5, 0.1157]], "relaxed_in": "r²SCAN", "starting_structure": "a calculated one from the Alexandria database"}, "ground_state": {"method": "r²SCAN", "program": "dft", "energy_above_hull_meV_per_atom": 93}, "notes_on_the_results": {"notes": ["By their coarse meshes of k-points, the list's energies can be several meV off.", "The polarisation is averaged over about 0.1 eV, and is negative since it favours the minority spin.", "The opposed moments on Hf are too small to count in the order's name, and over 0.5 μB they would make it ferrimagnetic.", "This is the lowest state found from 18 collinear starts. The list's distances and energies, per Fe, are from rougher runs with fewer k-points, on the structure relaxed from parallel spins. With the two compared states relaxed and with the full k-points, the best other state lies 8.4 meV per Fe higher. The list leaves out further states, from +70 up."]}}